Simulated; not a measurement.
{"formula": "Y2Ni2In", "space_group": "P4/mbm", "property": "electric field gradients and quadrupole couplings", "method": {"name": "r²SCAN", "program": "our DFT code", "known_error": "In our tests on 74 crystals, 83 quadrupole couplings of various elements lay typically 10% from the measured ones, and within 25% four times in five, though small ones can be far off."}, "notes": ["The gradients are for atoms at rest. Vzz is the tensor's principal value of largest size. A coupling is the size of eQVzz/h, for the isotope's tabulated quadrupole moment Q (Stone, IAEA, INDC(NDS)-0833, 2021).", "Spin–orbit coupling is left out, which can move the gradients at and beside In. In our tests it moved some heavy elements' by next to nothing, and Bi's in Bi₂Se₃ by over half.", "The gradient at Ni is less sure than the known error says. In our repeats of gradients over 0.3 × 10²¹ V/m² that passed our other checks, our DFT code's and VASP's sizes differed by over a quarter at 17 of 48 sites of Ni and 12 of 44 of Ir, against 4% of all others.", "The remaining notes are on the crystal's structure and ground state.", "A real form can lie above another if it is made at high pressure or temperature. DFT can also misrank two forms, as r²SCAN puts rutile above anatase, and hcp Co above bcc."], "caution": "Some of these results are doubtful; see the notes after them.", "structure": {"cell": {"a": 7.374, "c": 3.656}, "sites": [["Y", "4g", 0.1776, 0.6776, 0], ["Ni", "4h", 0.3833, 0.8833, 0.5], ["In", "2b", 0, 0, 0.5]], "relaxed_in": "r²SCAN", "starting_structure": "a calculated one from the Materials Project"}, "values": {"sites": {"Y": {"Vzz_1e21_V_per_m2": 4.07, "asymmetry": 0.02}, "Ni": {"Vzz_1e21_V_per_m2": 6.5, "asymmetry": 0.07, "isotope": "61Ni", "quadrupole_coupling_size_MHz": 25.5, "highest_NQR_line_MHz": 12.7}, "In": {"Vzz_1e21_V_per_m2": 9.14, "asymmetry": 0.0, "Vzz_axis": "along c", "isotope": "115In", "quadrupole_coupling_size_MHz": 171, "highest_NQR_line_MHz": 28.4}}}, "ground_state": {"method": "r²SCAN", "program": "our DFT code", "energy_above_hull_meV_per_atom": 34, "magnetic_order": "none"}, "notes_on_the_results": {"notes": ["By Löwdin's projections, In's p orbital along the axis of Vzz holds 0.74 electrons, and the two across it 0.91 each on average. These counts move charge from anions to cations, so they compare only between sites with like neighbours, and to about 0.03 electron. In our tests an imbalance of under 0.2 electron followed the gradient poorly.", "At Y and Ni, a coarser mesh of k-points may change the gradient by up to a quarter, or by 0.04 × 10²¹ V/m² where it is small.", "The remaining notes are on the crystal's structure and ground state.", "The crystal lies 34 meV per atom above another structure of this formula, one from the Materials Project in space group Cmmm."]}, "run_times": {"this_property": ["Our DFT code, r²SCAN single point with electric field gradients (10 atoms, 1,920 k-points): 18 s on 16 vCPUs (AMD EPYC).", "Our DFT code, r²SCAN single point with electric field gradients (10 atoms, 864 k-points): 34 s on 4 vCPUs (AMD EPYC).", "Our DFT code, r²SCAN single point (10 atoms, 448 k-points): 25 s on 4 vCPUs (AMD EPYC).", "Together these used 8.7 vCPU-minutes."]}}